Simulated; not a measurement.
{"formula": "Tm4O4(BO3)Cl", "space_group": "P2_1/c", "property": "point defect", "of": {"defect": "O vacancy", "site": ["O", "4e", 0.0765, 0.6205, 0.5928]}, "method": {"name": "DD-RSH-CAM supercell at one k-point, with the atoms held where r²SCAN left them after a search in PBEsol, and corrected for its size", "program": "VASP 6.6.1, with our DFT code for the band gap and the permittivities, and pydefect 0.10.1 for the correction", "known_error": "Seven anion vacancies' levels were 0.2 eV from measured ones on average."}, "notes": ["VASP then ran DD-RSH-CAM on seven of the defect's structures and on the perfect cell, with the atoms held. Those are the states that were stable in r²SCAN or might become so, and the hybrid hasn't tested any other charge. The valence-band top is the perfect cell's highest level, moved by r²SCAN's step from its k-point to the true top, and the gap of 8.1 eV is DD-RSH-CAM's by our DFT code. The 4f electrons of Tm are held in the core, so any band edge, level or trapping that they would bring is left out. DD-RSH-CAM's share of exact exchange falls from 100% at short range to 28% at long range, which is the inverse of the crystal's electronic permittivity, and is half way between at 0.3 Å.", "A charge more negative than −2 would be unusual for this defect, and isn't counted.", "The remaining notes are on the crystal's structure and ground state.", "Tm is calculated as trivalent, with its 4f electrons held in the core, so their moment and levels are left out. Its PAW file is pslibrary's, regenerated with an added f projector that was set by agreement with VASP.", "Tm's empty 4f level may really lie below the conduction band, and narrow the gap.", "The gap in r²SCAN is usually too narrow, unless a real 4f level lies inside it."], "caution": "Some of these results are doubtful; see the notes after them.", "values": {"host_band_gap_eV": 8.08, "stable_charges": [2, 1, 0, -1, -2], "further_charges_may_be_stable": true, "transition_levels": [{"charges": "+2/+1", "above_valence_band_eV": 4.99, "below_conduction_band_eV": 3.08}, {"charges": "+1/0", "above_valence_band_eV": 5.59, "below_conduction_band_eV": 2.48}, {"charges": "0/-1", "above_valence_band_eV": 6.89, "below_conduction_band_eV": 1.19}, {"charges": "-1/-2", "above_valence_band_eV": 7.21, "below_conduction_band_eV": 0.87}]}, "structure": {"cell": {"a": 8.403, "b": 7.875, "c": 11.953, "beta": 118.92}, "sites": [["Tm", "4e", 0.0677, 0.1403, 0.4184], ["Tm", "4e", 0.0722, 0.6169, 0.4067], ["Tm", "4e", 0.295, 0.1239, 0.7768], ["Tm", "4e", 0.3178, 0.6147, 0.7778], ["B", "4e", 0.3701, 0.1317, 0.0859], ["O", "4e", 0.04, 0.1226, 0.5971], ["O", "4e", 0.0765, 0.6205, 0.5928], ["O", "4e", 0.1809, 0.1176, 0.2825], ["O", "4e", 0.1874, 0.6374, 0.2716], ["O", "4e", 0.2705, 0.1091, 0.9559], ["O", "4e", 0.3869, 0.2072, 0.6334], ["O", "4e", 0.4415, 0.5022, 0.6674], ["Cl", "4e", 0.3802, 0.6552, 0.0293]], "relaxed_in": "r²SCAN", "starting_structure": "a calculated one from the Materials Project"}, "ground_state": {"method": "r²SCAN", "program": "our DFT code", "energy_above_hull_meV_per_atom": 2, "magnetic_order_without_4f_moments": "none"}, "notes_on_the_results": {"notes": ["Charges from +2 to −4 were calculated, in a supercell of 104 atoms whose images lie 11.5 Å apart. There, at one mean-value k-point, away from Γ, VASP relaxed 18 defect structures with PBEsol, and then, with r²SCAN, the best at each charge that the defect held. A relaxation stops, often at its first step in the second functional, once it is predicted to gain under 4 meV more in the first or 8 meV in the second, and that gain is counted. One that runs out of steps may have up to 50 meV left. The size correction (after Kumagai and Oba) uses a static permittivity of 9.2 to 12.7 by axis. Of three sites it is on the one that is lowest at a charge of +2, by 1.00 and 1.75 eV in PBEsol. Its other charges were started only there, and on another site its levels may differ. Of the seven sites that O has, only three were calculated.", "The study in r²SCAN has these doubts. At a charge of −3, but for the move of the conduction-band bottom to HSE06's, electrons are bound hardly more deeply than in the perfect crystal, if at all, and may lie on the host. So that charge isn't counted. Whether a charge more negative than −1 is stable isn't known, since that turns on an energy that this method can't give. The hybrid ran only on its structures, so a level beside a charge of −3 isn't settled here either.", "As the Fermi level rises through the gap, the defect's charge seems to go from +2 to +1, then 0, then −1, then −2, then −4. (+2/+1) lies 4.99 eV above the valence-band top and 3.08 eV below the conduction-band bottom. (+1/0) lies 5.59 eV above the valence-band top and 2.48 eV below the conduction-band bottom. (0/−1) lies 6.89 eV above the valence-band top and 1.19 eV below the conduction-band bottom. (−1/−2) lies 7.21 eV above the valence-band top and 0.87 eV below the conduction-band bottom. (−2/−4) isn't settled, and came out 7.64 eV above the valence-band top and 0.44 eV below the conduction-band bottom. It takes more than one electron at once (negative U), and there the charge −3 lies 0.20 eV higher.", "Counting from the valence-band top, the study from r²SCAN's energies, in HSE06's gap of 6.5 eV, has (+2/+1) at 3.99 eV; (+1/0) at 4.54 eV; (0/−1) at 5.77 eV; (−1/−3) at 6.06 eV; (−3/−4) at 6.26 eV. That puts (+2/+1) 2.55 eV, (+1/0) 1.99 eV, (0/−1) 0.77 eV, (−1/−3) 0.47 eV and (−3/−4) 0.27 eV below HSE06's conduction-band bottom. Not all of that study's levels are settled.", "At a charge of +2, its 4 nearest Tm (at first 2.16 to 2.25 Å away) move by 0.1 to 0.3 Å outwards. At a charge of +1, with one unpaired electron and 78% of the atoms' spin on four Tm, its 4 nearest Tm (at first 2.16 to 2.25 Å away) move about 0.1 Å outwards. At a charge of 0, its 4 nearest Tm (at first 2.16 to 2.25 Å away) move by under 0.05 Å on average. At a charge of −1, with one unpaired electron and 62% of the atoms' spin on four Tm, its 4 nearest Tm (at first 2.16 to 2.25 Å away) move about 0.05 Å inwards. At a charge of −2, its 4 nearest Tm (at first 2.16 to 2.25 Å away) move about 0.05 Å inwards.", "At a charge of −4 the defect has more electrons than its kind usually holds. The extra electrons may be trapped on the host's atoms beside it, and no run shows whether they would be lower if trapped far away.", "In the study in r²SCAN, the last electron at a charge of −1 and −2 is bound hardly more deeply, if at all, than one that traps itself in the perfect crystal, which gains perhaps 0.82 eV with its self-interaction avoided. So it may belong or pass to the host, and those charges may not be stable. In our tests on nine oxides of Zn, Cd or main-group metals, DD-RSH-CAM's gap was always wider than the measured one, by 0.7 eV on average. So this gap may be too wide, and levels may lie nearer one edge or both than is given."]}, "run_times": {"this_property": ["Our DFT code, r²SCAN DFPT permittivity and Born charges with their ground state (52 atoms, 18 k-points, 32-point k-mesh for the field's response in a reduced basis): 8.1 min on 16 vCPUs (Intel Xeon).", "Our DFT code, RPA@r²SCAN dielectric matrix at one q-point with its ground state (52 atoms, 1 k-point, 2,888 empty bands, 100 eV screening cutoff): 84 s on 16 vCPUs (AMD EPYC).", "Our DFT code, DD-RSH-CAM single point (52 atoms, 12 k-points): 6.3 min on 32 vCPUs (Intel Xeon).", "Our DFT code, DD-RSH-CAM's screened stand-in single point with band energies (52 atoms, 12 k-points, bands at 1 k-point): 5.9 min on 32 vCPUs (Intel Xeon).", "Our DFT code, r²SCAN single point (52 atoms, 18 k-points): 16 s on 16 vCPUs (AMD EPYC).", "Our DFT code, HSE06 single point with band energies (52 atoms, 12 k-points, bands at 1 k-point): 3.5 min on 32 vCPUs (AMD EPYC).", "Our DFT code, r²SCAN single point with band energies (52 atoms, 30 k-points, bands at 4 k-points): 17 s on 16 vCPUs (AMD EPYC).", "Our DFT code, r²SCAN DFPT Γ-point phonons, permittivity and Born charges with their ground state (52 atoms, 18 k-points, 32-point k-mesh for the field's response in a reduced basis): 62 min on 16 vCPUs (AMD EPYC).", "pydefect, finite-size charge corrections, 28 runs: 2 to 4 s each on 4 vCPUs, summing to 67 s.", "Its runs, timed or not, include those on the perfect crystal, and the semilocal search for the defect's structures."]}}